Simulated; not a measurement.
{"formula": "V3Cr5", "space_group": "P4/mmm", "property": "magnetic moments under pressure", "method": {"name": "r²SCAN, from cells of slightly less and more volume with the shape and atoms relaxed, at 0 K", "program": "dft", "known_error": "In our tests of r²SCAN on three strongly magnetic metals, the net moment's fall with pressure was within 12% of the measured one in two of them, but three times too small in YFe₂, and in 29 crystals whose d ln m/d ln V was 1 or more, another meta-GGA found no magnetic order in half, and typically differed by a factor of two in the rest."}, "notes": ["r²SCAN can give V, Cr or Mn moments that are too large, or that the real metal lacks, and may then make it far too soft. In one test, on ten metals in which a third or more of the atoms were of those elements and had at least 1 μB, three bulk moduli were 24 to 43% below the measured ones, and the rest within 18%.", "The remaining notes are on the crystal's structure and ground state.", "r²SCAN puts the magnetic metals Cr, Fe and Co too low in energy beside many of their compounds, so one that has been made can seem unstable, most of all where that element is among its competing phases.", "r²SCAN can give a metal moments that are too large, or that the real one lacks, and can choose the wrong order."], "structure": {"cell": {"a": 2.936, "c": 11.833}, "sites": [["V", "1a", 0, 0, 0], ["V", "2h", 0.5, 0.5, 0.3778], ["Cr", "1b", 0, 0, 0.5], ["Cr", "2g", 0, 0, 0.2482], ["Cr", "2h", 0.5, 0.5, 0.1271]], "relaxed_in": "r²SCAN", "starting_structure": "a calculated one from the Open Quantum Materials Database"}, "values": {"log_moment_slope_with_log_volume": 3.49, "hydrostatic_bulk_modulus_GPa": 116}, "ground_state": {"method": "r²SCAN", "program": "dft", "energy_above_hull_meV_per_atom": 28, "magnetic_order": "ferrimagnetic"}, "notes_on_the_results": {"notes": ["With 2% less and more volume (steps of 0.02 in ln V), and the shape and atoms relaxed, in the same magnetic order, the pressure changes by +2.40 and −2.25 GPa, which is a bulk modulus of 116 GPa. Each 1% of volume changes a by 0.33% and c by 0.33%.", "The integral of the spin density's size, which is 1.76 μB per atom, changes by −7.31% when squeezed and by +6.64% when stretched, so d ln m/d ln V is 3.49. The net moment changes by −0.031 and +0.022 μB per formula unit."]}, "run_times": {"this_property": ["r²SCAN relaxation in a fixed cell, 5 runs (8 atoms, 864 k-points, spin-polarised): from 14 s (2 steps) to 20 s (3 steps) on 16 vCPUs (AMD EPYC), summing to 87 s."]}}